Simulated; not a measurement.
{"formula": "MnPd5S", "space_group": "P4/mmm", "property": "electric field gradients and quadrupole couplings", "method": {"name": "r²SCAN", "program": "dft", "known_error": "In our tests on 74 crystals, none a known magnet or with a U, 83 quadrupole couplings lay typically 10% from the measured ones, but small ones can be far off, and in four salts with nearly degenerate d orbitals Fe's Mössbauer splittings were mostly 1.6 to 3 times too large."}, "notes": ["The gradients are for atoms at rest. Vzz is the tensor's principal value of largest size. A coupling is the size of eQVzz/h, for the isotope's tabulated quadrupole moment Q (Stone, IAEA, INDC(NDS)-0833, 2021). A site's number counts its element's sites in the structure's order.", "The gradients are those of the magnetic state, whose order, uneven filling of the orbitals or slight distortion can give a site a gradient or an asymmetry that the structure's symmetry forbids. Where it makes a site's atoms differ, the largest is given. An NQR line leaves out the hyperfine field of that order, which would split it.", "The remaining notes are on the crystal's structure and ground state.", "r²SCAN can give a metal moments that are too large, or that the real one lacks, and can choose the wrong order."], "caution": "Some of these results are doubtful; see the notes after them.", "structure": {"cell": {"a": 3.936, "c": 6.856}, "sites": [["Mn", "1a", 0, 0, 0], ["Pd", "1c", 0.5, 0.5, 0], ["Pd", "4i", 0, 0.5, 0.2867], ["S", "1d", 0.5, 0.5, 0.5]], "relaxed_in": "r²SCAN", "starting_structure": "a calculated one, made by putting other elements into a structure from the Materials Project or the Crystallography Open Database and relaxing it with the learned potential PET-OMat"}, "values": {"sites": {"Mn": {"Vzz_1e21_V_per_m2": -0.16, "asymmetry": 0.0, "Vzz_axis": "along c", "isotope": "55Mn", "quadrupole_coupling_size_MHz": 1.28, "highest_NQR_line_MHz": 0.385}, "Pd1": {"Vzz_1e21_V_per_m2": null}, "Pd2": {"Vzz_1e21_V_per_m2": null}, "S": {"Vzz_1e21_V_per_m2": 0.67, "asymmetry": 0.0, "isotope": "33S", "quadrupole_coupling_size_MHz": 1.12, "highest_NQR_line_MHz": 0.56}}}, "ground_state": {"method": "r²SCAN", "program": "dft", "energy_above_hull_meV_per_atom": 0, "magnetic_order": "antiferromagnetic"}, "notes_on_the_results": {"notes": ["In 10²¹ V/m², Vzz comes out as −1.26 (asymmetry 0.00) at Pd1 and −2.36 (asymmetry 0.03) at Pd2. That isn't given as a value, since it's what is left of large parts that cancel, on which our codes have disagreed.", "By Löwdin's projections, Mn's d orbitals hold 5.40 electrons, and dxy + dx²−y² − (dxz + dyz)/2 − dz² is −0.01, with z along the axis of Vzz. These counts move charge from anions to cations, so they compare only between sites with like neighbours, and to about 0.03 electron. A positive imbalance makes Vzz more positive, but uneven p orbitals, which aren't counted, often outweigh it.", "At S, a coarser mesh of k-points may change the gradient by up to a quarter, or by 0.04 × 10²¹ V/m² where it is small."]}, "run_times": {"this_property": ["r²SCAN single point with electric field gradients, 2 runs (14 atoms, spin-polarised): 22 s (486 k-points) and 28 s (864 k-points) on 16 vCPUs (AMD EPYC).", "r²SCAN single point (14 atoms, 484 k-points, spin-polarised): 25 s on 16 vCPUs (AMD EPYC).", "Together these used 20 vCPU-minutes."]}}